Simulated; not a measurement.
{"formula": "Ti5RuIr4", "space_group": "P4/mmm", "property": "electric field gradients and quadrupole couplings", "method": {"name": "r²SCAN", "program": "dft", "known_error": "These runs use's own PAW data, which differ from the ground state's."}, "notes": ["The gradients are for atoms at rest. Vzz is the tensor's principal value of largest size. A coupling is the size of eQVzz/h, for the isotope's tabulated quadrupole moment Q (Stone, IAEA, INDC(NDS)-0833, 2021). A site's number counts its element's sites in the structure's order.", "Spin–orbit coupling is left out, which can move the gradients at and beside Ir. In our tests it moved some heavy elements' by next to nothing, and Bi's in Bi₂Se₃ by over half."], "caution": "Some of these results are doubtful; see the notes after them.", "structure": {"cell": {"a": 3.162, "c": 14.829}, "sites": [["Ti", "1a", 0, 0, 0], ["Ti", "2g", 0, 0, 0.1993], ["Ti", "2g", 0, 0, 0.4002], ["Ru", "1d", 0.5, 0.5, 0.5], ["Ir", "2h", 0.5, 0.5, 0.0994], ["Ir", "2h", 0.5, 0.5, 0.2986]], "relaxed_in": "r²SCAN", "starting_structure": "a calculated one from the Alexandria database"}, "values": {"sites": {"Ti1": {"Vzz_1e21_V_per_m2": 0.51, "asymmetry": 0.0, "isotope": "49Ti", "quadrupole_coupling_size_MHz": 3.07, "highest_NQR_line_MHz": 0.658}, "Ti2": {"Vzz_1e21_V_per_m2": 0.57, "asymmetry": 0.0, "isotope": "49Ti", "quadrupole_coupling_size_MHz": 3.41, "highest_NQR_line_MHz": 0.731}, "Ti3": {"Vzz_1e21_V_per_m2": 0.1, "asymmetry": 0.0, "isotope": "49Ti", "quadrupole_coupling_size_MHz": 0.626, "highest_NQR_line_MHz": 0.134}, "Ru": {"Vzz_1e21_V_per_m2": -3.16, "asymmetry": 0.0, "isotope": "101Ru", "quadrupole_coupling_size_MHz": 35.1, "highest_NQR_line_MHz": 10.5}, "Ir1": {"Vzz_1e21_V_per_m2": -11.3, "asymmetry": 0.0, "Vzz_axis": "along c (towards a neighbouring Ir)", "isotope": "191Ir", "quadrupole_coupling_size_MHz": 223, "highest_NQR_line_MHz": 111}, "Ir2": {"Vzz_1e21_V_per_m2": -13.9, "asymmetry": 0.0, "Vzz_axis": "along c (along its bonds to Ir and Ru)", "isotope": "191Ir", "quadrupole_coupling_size_MHz": 275, "highest_NQR_line_MHz": 138}}}, "ground_state": {"method": "r²SCAN", "program": "dft", "energy_above_hull_meV_per_atom": 76, "magnetic_order": "none"}, "notes_on_the_results": {"notes": ["By Löwdin's projections in the DFT code, Ir1's d orbitals hold 8.02 electrons, and dxy + dx²−y² − (dxz + dyz)/2 − dz² is +0.07, with z along the axis of Vzz; Ir2's d orbitals hold 8.02 electrons, and dxy + dx²−y² − (dxz + dyz)/2 − dz² is +0.06, with z along the axis of Vzz. These counts move charge from anions to cations, so they compare only between sites with like neighbours, and to about 0.03 electron. A positive imbalance makes Vzz more positive, but uneven p orbitals, which aren't counted, often outweigh it.", "The gradient at Ir1 and Ir2 is less sure than the known error says.", "At Ti1, Ti2, Ti3 and Ru, a coarser mesh of k-points may change the gradient by up to a quarter, or by 0.04 × 10²¹ V/m² where it is small."]}, "run_times": {"this_property": ["r²SCAN single point with electric field gradients (10 atoms, 2,592 k-points): 2.5 min on 4 vCPUs (Intel Xeon).", "r²SCAN single point with electric field gradients on a coarser k-mesh as a check (10 atoms, 1,176 k-points): 96 s on 4 vCPUs (Intel Xeon).", "r²SCAN single point (10 atoms, 576 k-points): 19 s on 4 vCPUs (AMD EPYC).", "Together these used 18 vCPU-minutes."]}}